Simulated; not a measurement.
{"formula": "TaMnRu2", "space_group": "Fm-3m", "property": "altermagnetism and spin splitting", "method": {"name": "r²SCAN", "program": "dft", "known_error": "Its classing of a given order agreed with a second analysis for all 137 antiferromagnets in our tests, so it is as sure as the calculated order and structure."}, "notes": ["In the calculated order, spins are opposed in half of the Mn–Mn pairs at 4.37 Å and in all at 6.18 Å. The real crystal's pattern can be another.", "The values leave out spin–orbit coupling.", "The remaining notes are on the crystal's structure and ground state.", "r²SCAN can give a metal moments that are too large, or that the real one lacks, and can choose the wrong order."], "caution": "The crystal's structure or ground state is in some doubt; see the notes after the results.", "structure": {"cell": {"a": 6.181}, "sites": [["Ta", "4a", 0, 0, 0], ["Mn", "4b", 0.5, 0.5, 0.5], ["Ru", "8c", 0.25, 0.25, 0.25]], "relaxed_in": "r²SCAN", "starting_structure": "a calculated one from the Open Quantum Materials Database"}, "values": {"is_altermagnet": false, "largest_spin_moment_within_a_sphere_μB": 3.83}, "ground_state": {"method": "r²SCAN", "program": "dft", "energy_above_hull_meV_per_atom": 0, "magnetic_order": "antiferromagnetic"}, "notes_on_the_results": {"notes": ["It isn't an altermagnet, since a translation takes one spin's atoms to the other's, which makes the two spins' bands the same at every k-point. None of the orders that were searched is one.", "The remaining notes are on the crystal's structure and ground state.", "In its magnetic order, a distortion strains the crystal by up to 0.5% and shifts atoms by up to 0.01 Å, which is averaged out in the structure that is given."]}}